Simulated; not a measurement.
{"formula": "CsAgCl4", "space_group": "C2/c", "property": "electric field gradients and quadrupole couplings", "method": {"name": "r²SCAN+rVV10", "program": "dft", "known_error": "In our tests on 74 crystals, 83 quadrupole couplings of various elements lay typically 10% from the measured ones, and within 25% four times in five, though small ones can be far off."}, "notes": ["The gradients are for atoms at rest. Vzz is the tensor's principal value of largest size. A coupling is the size of eQVzz/h, for the isotope's tabulated quadrupole moment Q (Stone, IAEA, INDC(NDS)-0833, 2021). A site's number counts its element's sites in the structure's order.", "The remaining notes are on the crystal's structure and ground state.", "The gap of a halide in r²SCAN+rVV10 is typically 25 to 35% too narrow, by our tests."], "caution": "The crystal's structure or ground state is in some doubt; see the notes after the results.", "structure": {"cell": {"a": 14.212, "b": 6.265, "c": 8.147, "beta": 104.8}, "sites": [["Cs", "4e", 0, 0.1506, 0.25], ["Ag", "4c", 0.25, 0.25, 0], ["Cl", "8f", 0.0893, 0.358, 0.9219], ["Cl", "8f", 0.2044, 0.0525, 0.6265]], "relaxed_in": "r²SCAN+rVV10", "starting_structure": "a calculated one, made by putting other elements into a structure from the Materials Project or the Crystallography Open Database and relaxing it with the learned potential PET-OMat"}, "values": {"sites": {"Cs": {"Vzz_1e21_V_per_m2": 3.02, "asymmetry": 0.07, "isotope": "133Cs", "quadrupole_coupling_size_MHz": 0.25, "highest_NQR_line_MHz": 0.054}, "Ag": {"Vzz_1e21_V_per_m2": -8.25, "asymmetry": 0.11}, "Cl1": {"Vzz_1e21_V_per_m2": 26.1, "asymmetry": 0.09, "Vzz_axis": "towards a neighbouring Ag", "isotope": "35Cl", "quadrupole_coupling_size_MHz": 51.6, "highest_NQR_line_MHz": 25.8}, "Cl2": {"Vzz_1e21_V_per_m2": 27.4, "asymmetry": 0.11, "Vzz_axis": "towards a neighbouring Ag", "isotope": "35Cl", "quadrupole_coupling_size_MHz": 54.0, "highest_NQR_line_MHz": 27.1}}}, "ground_state": {"method": "r²SCAN+rVV10", "program": "dft", "energy_above_hull_meV_per_atom": 55, "magnetic_order": "none"}, "notes_on_the_results": {"notes": ["By Löwdin's projections, Cl1's p orbital along the axis of Vzz holds 1.52 electrons, and the two across it 1.91 each on average; Cl2's p orbital along the axis of Vzz holds 1.53 electrons, and the two across it 1.93 each on average. These counts move charge from anions to cations, so they compare only between sites with like neighbours, and to about 0.03 electron. In our tests such counts followed large changes of a gradient, but not always those of about 10%.", "The remaining notes are on the crystal's structure and ground state.", "The crystal's relaxation moved far from the starting structure."]}, "run_times": {"this_property": ["r²SCAN+rVV10 single point with electric field gradients (12 atoms, 120 k-points): 18 s on 16 vCPUs (Intel Xeon).", "r²SCAN+rVV10 single point (12 atoms, 120 k-points): 8 s on 16 vCPUs (AMD EPYC).", "Together these used 6.9 vCPU-minutes."]}}